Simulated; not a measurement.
{"formula": "MnIrS3", "space_group": "R-3", "property": "Mössbauer parameters", "of": {"nucleus": "193Ir"}, "method": {"name": "r²SCAN", "program": "dft", "known_error": "These runs use the DFT code's usual PAW data, as the ground state did."}, "notes": ["The hyperfine field rests on the calculated magnetic order, leaves out its orbital and dipolar parts, which can be as large, and isn't given as a value. It has hardly been tested at this nucleus, and may be several times off.", "Spin–orbit coupling is left out, which can move the gradients at and beside Ir. In our tests it moved some heavy elements' by next to nothing, and Bi's in Bi₂Se₃ by over half.", "The gradients are those of the magnetic state, whose order, uneven filling of the orbitals or slight distortion can give a site a gradient or an asymmetry that the structure's symmetry forbids.", "The remaining notes are on the crystal's structure and ground state.", "Without a U, r²SCAN can turn an insulating sulfide or selenide with moments into a metal, as r²SCAN did GaV₄S₈ in our tests, though most such metals had no gap in HSE06 either.", "r²SCAN can give a metal moments that are too large, or that the real one lacks, and can choose the wrong order."], "caution": "The crystal's structure or ground state is in some doubt; see the notes after the results.", "structure": {"cell": {"a": 6.134, "c": 16.032}, "sites": [["Mn", "6c", 0, 0, 0.1453], ["Ir", "6c", 0, 0, 0.3436], ["S", "18f", 0.0152, 0.3135, 0.2523]], "relaxed_in": "r²SCAN", "starting_structure": "a calculated one from the Alexandria database"}, "values": {"sites": {"Ir": {"isomer_shift_mm_per_s": -0.64, "quadrupole_splitting_mm_per_s": 0.58, "Vzz_1e21_V_per_m2": 3.75, "asymmetry": 0, "Vzz_axis": "along c", "contact_hyperfine_field_T": null}}}, "ground_state": {"method": "r²SCAN", "program": "dft", "energy_above_hull_meV_per_atom": 106, "magnetic_order": "ferromagnetic"}, "notes_on_the_results": {"notes": ["The parameters are for atoms at rest. Velocities are for the γ ray of 73 keV. The splitting has the sign of eQVzz, for the ground level's tabulated quadrupole moment Q of +751 mb (Stone, IAEA, INDC(NDS)-0833, 2021).", "At Ir the calculation gives a contact hyperfine field of +37.5 T, counted as positive along the crystal's net spin moment.", "By Löwdin's projections in the DFT code, Ir's d orbitals hold 7.79 electrons, and dxy + dx²−y² − (dxz + dyz)/2 − dz² is −0.03, with z along the axis of Vzz. These counts move charge from anions to cations, so they compare only between sites with like neighbours, and to about 0.03 electron. A positive imbalance makes Vzz more positive, but uneven p orbitals, which aren't counted, often outweigh it.", "The isomer shift is against Ir metal, from the density at the nucleus by a straight line that is fitted to the measured shifts of 7 sites. So few sites make the known error itself unsure, and five of them are complex ions, which we calculated in salts of our own choice.", "The remaining notes are on the crystal's structure and ground state.", "The Mn ions lie on a symmetry axis and, by a rough count from the net moment, may have their d level partly filled, and no run started from a Jahn–Teller distortion that alternates from ion to ion. So r²SCAN could have missed a gap that needs such a distortion, or an order of the orbitals or charges."]}, "run_times": {"this_property": ["r²SCAN single point with electric field gradients (10 atoms, 2,646 k-points, spin-polarised): 79 s on 16 vCPUs (Intel Xeon).", "r²SCAN single point with electric field gradients on a coarser k-mesh as a check (10 atoms, 11×11×11 k-mesh, spin-polarised): 71 s on 16 vCPUs (Intel Xeon).", "r²SCAN single point (10 atoms, 8×8×8 k-mesh, spin-polarised): 30 s on 16 vCPUs (AMD EPYC).", "Together these used 48 vCPU-minutes."]}}